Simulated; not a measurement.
{"formula": "LiTl2MnBr6", "space_group": "P2_1/c", "property": "Bader charges", "method": {"name": "r²SCAN+U+rVV10 (U = 1.7 eV on Mn), with Bader's analysis of the density", "program": "our DFT code", "known_error": "In our tests on over 100 crystals, our DFT code's and VASP's mean charges of an element differed by 0.01 e in the median, and by about 0.3 e at most, in perchlorates, where our DFT code's match a calculation with all the electrons."}, "notes": ["Sites are numbered by element in the order of the structure's list, and are given only where an element's atoms differ by 0.05 e or more.", "A Bader charge is not an oxidation state: in a salt it's usually smaller, and in an alloy it also counts how the atoms share the space.", "Our own script averages the atoms' charges, and gives any maximum of the density on a bond between two like atoms of a non-metal or metalloid to those atoms.", "The values leave out spin–orbit coupling.", "The remaining notes are on the crystal's structure and ground state.", "In our tests on five chlorides and bromides, the gap in r²SCAN with a U was up to 1.5 eV too narrow.", "r²SCAN+U+rVV10 can choose the wrong magnetic order, or give one to a crystal that really has none."], "structure": {"cell": {"a": 7.07, "b": 7.535, "c": 12.604, "beta": 123.44}, "sites": [["Li", "2a", 0, 0, 0], ["Tl", "4e", 0.2296, 0.0676, 0.7572], ["Mn", "2d", 0.5, 0, 0.5], ["Br", "4e", 0.1786, 0.1847, 0.4696], ["Br", "4e", 0.2657, 0.6959, 0.4767], ["Br", "4e", 0.3228, 0.5105, 0.764]], "relaxed_in": "r²SCAN+U+rVV10 (U = 1.7 eV on Mn)", "starting_structure": "a calculated one from the Open Quantum Materials Database"}, "values": {"mean_charges_e": {"Li": 0.91, "Tl": 0.72, "Mn": 1.43, "Br": -0.63}, "charges_of_unlike_sites_e": {"Br1": -0.59, "Br2": -0.7, "Br3": -0.6}, "mean_basin_volumes_Å3": {"Li": 3.9, "Tl": 30.4, "Mn": 10.9, "Br": 34.1}}, "ground_state": {"method": "r²SCAN+U+rVV10", "program": "our DFT code", "energy_above_hull_meV_per_atom": 64, "magnetic_order": "ferromagnetic"}, "run_times": {"this_property": ["Our DFT code, r²SCAN+U+rVV10 single point with Bader charges (20 atoms, 72 k-points, spin-polarised): 73 s on 16 vCPUs (Intel Xeon)."]}}